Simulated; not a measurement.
{"formula": "Cs2PdAuO4", "space_group": "Amm2", "property": "electric field gradients and quadrupole couplings", "method": {"name": "r²SCAN", "program": "dft", "known_error": "These runs use the DFT code's usual PAW data, as the ground state did."}, "notes": ["The gradients are for atoms at rest. Vzz is the tensor's principal value of largest size. A coupling is the size of eQVzz/h, for the isotope's tabulated quadrupole moment Q (Stone, IAEA, INDC(NDS)-0833, 2021). A site's number counts its element's sites in the structure's order.", "Spin–orbit coupling is left out, which can move the gradients at and beside Au. In our tests it moved some heavy elements' by next to nothing, and Bi's in Bi₂Se₃ by over half.", "The remaining notes are on the crystal's structure and ground state.", "r²SCAN can choose the wrong magnetic order, or give one to a crystal that really has none."], "caution": "Some of these results are doubtful; see the notes after them.", "structure": {"cell": {"a": 5.987, "b": 5.199, "c": 12.549}, "sites": [["Cs", "2a", 0, 0, 0], ["Cs", "2b", 0.5, 0, 0.3825], ["Pd", "2a", 0, 0, 0.693], ["Au", "2b", 0.5, 0, 0.6887], ["O", "4c", 0.2448, 0, 0.5867], ["O", "4c", 0.2535, 0, 0.795]], "relaxed_in": "r²SCAN", "starting_structure": "a calculated one from the Open Quantum Materials Database"}, "values": {"sites": {"Cs1": {"Vzz_1e21_V_per_m2": 5.53, "asymmetry": 0.23, "isotope": "133Cs", "quadrupole_coupling_size_MHz": 0.458, "highest_NQR_line_MHz": 0.098}, "Cs2": {"Vzz_1e21_V_per_m2": 4.59, "asymmetry": 0.79, "isotope": "133Cs", "quadrupole_coupling_size_MHz": 0.381, "highest_NQR_line_MHz": 0.076}, "Pd": {"Vzz_1e21_V_per_m2": null}, "Au": {"Vzz_1e21_V_per_m2": 24.6, "asymmetry": 0.7, "Vzz_axis": "along b", "isotope": "197Au", "quadrupole_coupling_size_MHz": 325, "highest_NQR_line_MHz": 175}, "O1": {"Vzz_1e21_V_per_m2": -10.3, "asymmetry": 0.82, "isotope": "17O", "quadrupole_coupling_size_MHz": 6.41, "highest_NQR_line_MHz": 1.75}, "O2": {"Vzz_1e21_V_per_m2": -10.4, "asymmetry": 0.87, "isotope": "17O", "quadrupole_coupling_size_MHz": 6.41, "highest_NQR_line_MHz": 1.73}}}, "ground_state": {"method": "r²SCAN", "program": "dft", "energy_above_hull_meV_per_atom": 27, "magnetic_order": "ferromagnetic", "kind_of_order_is_decided_in_this_method": false}, "notes_on_the_results": {"notes": ["In 10²¹ V/m², Vzz comes out as −8.73 (asymmetry 0.11) at Pd. That isn't given as a value, since it's what is left of large parts that cancel, on which our codes have disagreed.", "By Löwdin's projections in the DFT code, Au's d orbitals hold 8.95 electrons, and dxy + dx²−y² − (dxz + dyz)/2 − dz² is −0.63, with z along the axis of Vzz. These counts move charge from anions to cations, so they compare only between sites with like neighbours, and to about 0.03 electron. A positive imbalance makes Vzz more positive, but uneven p orbitals, which aren't counted, often outweigh it.", "The gradient at Au is less sure than the known error says. Those of linear gold(I) were 11 to 38% too small, and those of square-planar gold(III) up to 1.9 mm/s off, most of all where the measured one is near zero.", "The gradients are those of the magnetic state, whose order, uneven filling of the orbitals or slight distortion can give a site a gradient or an asymmetry that the structure's symmetry forbids. Where it makes a site's atoms differ, the largest is given. Vzz runs from +23.3 to +24.6 at Au, from +4.41 to +4.59 at Cs2, from −10.3 to +5.5 at O1 and from −10.4 to +5.9 at O2. An NQR line leaves out the hyperfine field of that order, which would split it.", "Where the asymmetry is near 1, Vzz's sign and axis say little.", "The remaining notes are on the crystal's structure and ground state.", "The magnetic order is undecided, since an order that lay near or below parallel spins in rougher runs has no final run on this structure.", "A distortion to a lower symmetry shifts atoms by up to 0.05 Å, which is averaged out in the structure that is given.", "Without a U, the gap in r²SCAN of a compound with moments on an open d shell can be several times too narrow."]}, "run_times": {"this_property": ["r²SCAN single point with electric field gradients (32 atoms, 160 k-points, spin-polarised): 6.9 min on 16 vCPUs (Intel Xeon).", "r²SCAN single point (32 atoms, 160 k-points, spin-polarised): 8.7 min on 16 vCPUs (Intel Xeon).", "Together these used 4.1 vCPU-hours."]}}